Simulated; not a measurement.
{"formula": "La3NiAl3Si2", "space_group": "P-62m", "property": "Bader charges", "method": {"name": "r²SCAN, with Bader's analysis of the density", "program": "our DFT code", "known_error": "In our tests on over 100 crystals, our DFT code's and VASP's mean charges of an element differed by 0.01 e in the median, and by about 0.3 e at most, in perchlorates, where our DFT code's match a calculation with all the electrons."}, "notes": ["A Bader charge is not an oxidation state: in a salt it's usually smaller, and in an alloy it also counts how the atoms share the space.", "Our own script averages the atoms' charges, and gives any maximum of the density on a bond between two like atoms of a non-metal or metalloid to those atoms.", "Electrons between the atoms, as in an electride, count as an atom's unless the density has a maximum there."], "caution": "The crystal's structure or ground state is in some doubt; see the notes after the results.", "structure": {"cell": {"a": 7.18, "c": 4.386}, "sites": [["La", "3f", 0.4038, 0, 0], ["Ni", "1a", 0, 0, 0], ["Al", "3g", 0.7765, 0, 0.5], ["Si", "2d", "1/3", "2/3", 0.5]], "relaxed_in": "r²SCAN", "starting_structure": "a calculated one from the Alexandria database"}, "values": {"mean_charges_e": {"La": 1.31, "Ni": -1.46, "Al": 0.34, "Si": -1.75}, "mean_basin_volumes_Å3": {"La": 22.2, "Ni": 21.3, "Al": 17.1, "Si": 28.2}}, "ground_state": {"method": "r²SCAN", "program": "our DFT code", "energy_above_hull_meV_per_atom": 85, "magnetic_order": "antiferromagnetic", "kind_of_order_is_decided_in_this_method": false}, "notes_on_the_results": {"notes": ["The remaining notes are on the crystal's structure and ground state.", "The magnetic order is undecided, since the lowest states are too close to rank with confidence. Only some starts reach its moments, and DFT often gives such a metal moments that the real one lacks, so this one's may not be real."]}, "run_times": {"this_property": ["Our DFT code, r²SCAN single point with Bader charges (18 atoms, 264 k-points, spin-polarised): 72 s on 16 vCPUs (AMD EPYC)."]}}